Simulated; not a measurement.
{"series": "Si–Si + HF → Si–F + H–Si, at the vacancy that O203 leaves in a stack of SiO₂ on Si(001) (model 3), and in stacks of the same bonding, by the channel's share of Ge", "what_changes": "the channel's share of Ge", "about": "These values are gathered from the members' own records, and the series may have further members that aren't given here. A pair of members is compared in the methods that have both. The methods disagree on it if two put it in opposite orders, each by more than any stated margin, and it's otherwise too close to tell if one is within that margin. Signs are counted likewise. A percentage is null where the mean size is within the margin. Agreement between methods doesn't show that they're right.", "quantities": [{"quantity": "the barrier from the start, in eV", "methods_and_checks": [{"for": ["25%: a vacancy of O, with Si₀.₇₅Ge₀.₂₅"], "about": "Plane-wave PAW DFT, with waves that fade out about a cutoff of 510 eV and end at 561, the one k-point (¼, ¼, ¼) and 0.01 eV of Gaussian smearing. A learned potential proposed each route, and r²SCAN and HSE06 each relaxed its ends and its elastic band, unless a member's note says otherwise. The other hybrids are single points on HSE06's path, and the other functionals on r²SCAN's. Each member has its own lowest route, so the partner atoms can differ, as well as what the series changes. A route has a start and an end. Each is this route's own local minimum, with the reactants or the products side by side, and their lowest form can lie well under it. A site alone was relaxed once from the clean stack's structure, with no search for lower forms. Against 10 measured activation energies of H₂'s reaction with dangling bonds and of the H's loss, with zero-point terms, HSE06 was 0.35 eV off on average (16% of their size). That missed our marks, but beat predicting no change between like cases. The others' mean misses were: HISS 0.36 eV (17%), r²SCAN 0.39 eV (18%). At the Si and Ge of a channel, its barriers counted from H₂ in the gas were on average 0.33 eV too low (21%), and its energies to free an H atom 0.48 eV too high (18%). Some of the measured barriers count from H₂ dissolved in the oxide, which could move that first error by 0.1 eV (6%) either way. Those are all in Si, SiGe, SiC or SiO₂, and no other material's, passivant's or step's energy was checked. On SiO₂ on strained Si₀.₇₅Ge₀.₂₅(001): The disorder of so small a cell leaves a built-in field of about 0.5 V/nm in the film, in HSE06, which shifts its levels with depth. The alloy's order has two planes of pure Si and two of half Ge in turn, which a trend with depth will follow. The three planes beside interface 2 have no Ge."}, {"for": ["50%: a vacancy of O, with Si₀.₅Ge₀.₅"], "about": "Plane-wave PAW DFT, with waves that fade out about a cutoff of 510 eV and end at 561, the one k-point (¼, ¼, ¼) and 0.01 eV of Gaussian smearing. A learned potential proposed each route, and r²SCAN and HSE06 each relaxed its ends and its elastic band, unless a member's note says otherwise. The other hybrids are single points on HSE06's path, and the other functionals on r²SCAN's. Each member has its own lowest route, so the partner atoms can differ, as well as what the series changes. A route has a start and an end. Each is this route's own local minimum, with the reactants or the products side by side, and their lowest form can lie well under it. A site alone was relaxed once from the clean stack's structure, with no search for lower forms. Against 10 measured activation energies of H₂'s reaction with dangling bonds and of the H's loss, with zero-point terms, HSE06 was 0.35 eV off on average (16% of their size). That missed our marks, but beat predicting no change between like cases. The others' mean misses were: HISS 0.36 eV (17%), r²SCAN 0.39 eV (18%). At the Si and Ge of a channel, its barriers counted from H₂ in the gas were on average 0.33 eV too low (21%), and its energies to free an H atom 0.48 eV too high (18%). Some of the measured barriers count from H₂ dissolved in the oxide, which could move that first error by 0.1 eV (6%) either way. Those are all in Si, SiGe, SiC or SiO₂, and no other material's, passivant's or step's energy was checked. On SiO₂ on strained Si₀.₅Ge₀.₅(001): The disorder of so small a cell leaves a built-in field of about 0.5 V/nm in the film, in HSE06, which shifts its levels with depth."}], "members": [{"member": "25%: a vacancy of O, with Si₀.₇₅Ge₀.₂₅", "HSE06": 1.74, "HISS": 1.84, "r²SCAN": 1.6, "r²SCAN+rVV10": 1.61, "RPBE": 1.62}, {"member": "50%: a vacancy of O, with Si₀.₅Ge₀.₅", "HSE06": 1.72, "HISS": 1.83, "r²SCAN": 1.59, "r²SCAN+rVV10": 1.59, "RPBE": 1.62}], "agreement": {"margin": 0.05, "all methods": {"on_each_member's_sign": {"agree": 2, "disagree": 0}, "on_each_pair's_order": {"agree": 0, "disagree": 0, "too_close_to_tell": 1}}, "HISS against HSE06": {"on_each_member's_sign": {"agree": 2, "disagree": 0}, "on_each_pair's_order": {"agree": 0, "disagree": 0, "too_close_to_tell": 1}, "mean_difference": 0.105, "mean_absolute_difference_as_percent_of_the_mean_size": 6.1, "mean_absolute_difference_in_changes_between_members_as_percent_of_their_mean_size": null}, "r²SCAN against HSE06": {"on_each_member's_sign": {"agree": 2, "disagree": 0}, "on_each_pair's_order": {"agree": 0, "disagree": 0, "too_close_to_tell": 1}, "mean_difference": -0.135, "mean_absolute_difference_as_percent_of_the_mean_size": 7.8, "mean_absolute_difference_in_changes_between_members_as_percent_of_their_mean_size": null}, "r²SCAN+rVV10 against HSE06": {"on_each_member's_sign": {"agree": 2, "disagree": 0}, "on_each_pair's_order": {"agree": 0, "disagree": 0, "too_close_to_tell": 1}, "mean_difference": -0.13, "mean_absolute_difference_as_percent_of_the_mean_size": 7.5, "mean_absolute_difference_in_changes_between_members_as_percent_of_their_mean_size": null}, "RPBE against HSE06": {"on_each_member's_sign": {"agree": 2, "disagree": 0}, "on_each_pair's_order": {"agree": 0, "disagree": 0, "too_close_to_tell": 1}, "mean_difference": -0.11, "mean_absolute_difference_as_percent_of_the_mean_size": 6.4, "mean_absolute_difference_in_changes_between_members_as_percent_of_their_mean_size": null}}}, {"quantity": "the reverse barrier, in eV", "methods_and_checks": [{"for": ["25%: a vacancy of O, with Si₀.₇₅Ge₀.₂₅"], "about": "Plane-wave PAW DFT, with waves that fade out about a cutoff of 510 eV and end at 561, the one k-point (¼, ¼, ¼) and 0.01 eV of Gaussian smearing. A learned potential proposed each route, and r²SCAN and HSE06 each relaxed its ends and its elastic band, unless a member's note says otherwise. The other hybrids are single points on HSE06's path, and the other functionals on r²SCAN's. Each member has its own lowest route, so the partner atoms can differ, as well as what the series changes. A route has a start and an end. Each is this route's own local minimum, with the reactants or the products side by side, and their lowest form can lie well under it. A site alone was relaxed once from the clean stack's structure, with no search for lower forms. Against 10 measured activation energies of H₂'s reaction with dangling bonds and of the H's loss, with zero-point terms, HSE06 was 0.35 eV off on average (16% of their size). That missed our marks, but beat predicting no change between like cases. The others' mean misses were: HISS 0.36 eV (17%), r²SCAN 0.39 eV (18%). At the Si and Ge of a channel, its barriers counted from H₂ in the gas were on average 0.33 eV too low (21%), and its energies to free an H atom 0.48 eV too high (18%). Some of the measured barriers count from H₂ dissolved in the oxide, which could move that first error by 0.1 eV (6%) either way. Those are all in Si, SiGe, SiC or SiO₂, and no other material's, passivant's or step's energy was checked. On SiO₂ on strained Si₀.₇₅Ge₀.₂₅(001): The disorder of so small a cell leaves a built-in field of about 0.5 V/nm in the film, in HSE06, which shifts its levels with depth. The alloy's order has two planes of pure Si and two of half Ge in turn, which a trend with depth will follow. The three planes beside interface 2 have no Ge."}, {"for": ["50%: a vacancy of O, with Si₀.₅Ge₀.₅"], "about": "Plane-wave PAW DFT, with waves that fade out about a cutoff of 510 eV and end at 561, the one k-point (¼, ¼, ¼) and 0.01 eV of Gaussian smearing. A learned potential proposed each route, and r²SCAN and HSE06 each relaxed its ends and its elastic band, unless a member's note says otherwise. The other hybrids are single points on HSE06's path, and the other functionals on r²SCAN's. Each member has its own lowest route, so the partner atoms can differ, as well as what the series changes. A route has a start and an end. Each is this route's own local minimum, with the reactants or the products side by side, and their lowest form can lie well under it. A site alone was relaxed once from the clean stack's structure, with no search for lower forms. Against 10 measured activation energies of H₂'s reaction with dangling bonds and of the H's loss, with zero-point terms, HSE06 was 0.35 eV off on average (16% of their size). That missed our marks, but beat predicting no change between like cases. The others' mean misses were: HISS 0.36 eV (17%), r²SCAN 0.39 eV (18%). At the Si and Ge of a channel, its barriers counted from H₂ in the gas were on average 0.33 eV too low (21%), and its energies to free an H atom 0.48 eV too high (18%). Some of the measured barriers count from H₂ dissolved in the oxide, which could move that first error by 0.1 eV (6%) either way. Those are all in Si, SiGe, SiC or SiO₂, and no other material's, passivant's or step's energy was checked. On SiO₂ on strained Si₀.₅Ge₀.₅(001): The disorder of so small a cell leaves a built-in field of about 0.5 V/nm in the film, in HSE06, which shifts its levels with depth."}], "members": [{"member": "25%: a vacancy of O, with Si₀.₇₅Ge₀.₂₅", "HSE06": 3.0, "HISS": 3.32, "r²SCAN": 2.9, "r²SCAN+rVV10": 2.87, "RPBE": 2.42}, {"member": "50%: a vacancy of O, with Si₀.₅Ge₀.₅", "HSE06": 2.97, "HISS": 3.3, "r²SCAN": 2.88, "r²SCAN+rVV10": 2.85, "RPBE": 2.37}], "agreement": {"margin": 0.05, "all methods": {"on_each_member's_sign": {"agree": 2, "disagree": 0}, "on_each_pair's_order": {"agree": 0, "disagree": 0, "too_close_to_tell": 1}}, "HISS against HSE06": {"on_each_member's_sign": {"agree": 2, "disagree": 0}, "on_each_pair's_order": {"agree": 0, "disagree": 0, "too_close_to_tell": 1}, "mean_difference": 0.325, "mean_absolute_difference_as_percent_of_the_mean_size": 10.9, "mean_absolute_difference_in_changes_between_members_as_percent_of_their_mean_size": null}, "r²SCAN against HSE06": {"on_each_member's_sign": {"agree": 2, "disagree": 0}, "on_each_pair's_order": {"agree": 0, "disagree": 0, "too_close_to_tell": 1}, "mean_difference": -0.095, "mean_absolute_difference_as_percent_of_the_mean_size": 3.2, "mean_absolute_difference_in_changes_between_members_as_percent_of_their_mean_size": null}, "r²SCAN+rVV10 against HSE06": {"on_each_member's_sign": {"agree": 2, "disagree": 0}, "on_each_pair's_order": {"agree": 0, "disagree": 0, "too_close_to_tell": 1}, "mean_difference": -0.125, "mean_absolute_difference_as_percent_of_the_mean_size": 4.2, "mean_absolute_difference_in_changes_between_members_as_percent_of_their_mean_size": null}, "RPBE against HSE06": {"on_each_member's_sign": {"agree": 2, "disagree": 0}, "on_each_pair's_order": {"agree": 0, "disagree": 0, "too_close_to_tell": 1}, "mean_difference": -0.59, "mean_absolute_difference_as_percent_of_the_mean_size": 19.8, "mean_absolute_difference_in_changes_between_members_as_percent_of_their_mean_size": null}}}, {"quantity": "the reaction energy, in eV", "methods_and_checks": [{"for": ["25%: a vacancy of O, with Si₀.₇₅Ge₀.₂₅"], "about": "Plane-wave PAW DFT, with waves that fade out about a cutoff of 510 eV and end at 561, the one k-point (¼, ¼, ¼) and 0.01 eV of Gaussian smearing. A learned potential proposed each route, and r²SCAN and HSE06 each relaxed its ends and its elastic band, unless a member's note says otherwise. The other hybrids are single points on HSE06's path, and the other functionals on r²SCAN's. Each member has its own lowest route, so the partner atoms can differ, as well as what the series changes. A route has a start and an end. Each is this route's own local minimum, with the reactants or the products side by side, and their lowest form can lie well under it. A site alone was relaxed once from the clean stack's structure, with no search for lower forms. Against 10 measured activation energies of H₂'s reaction with dangling bonds and of the H's loss, with zero-point terms, HSE06 was 0.35 eV off on average (16% of their size). That missed our marks, but beat predicting no change between like cases. The others' mean misses were: HISS 0.36 eV (17%), r²SCAN 0.39 eV (18%). At the Si and Ge of a channel, its barriers counted from H₂ in the gas were on average 0.33 eV too low (21%), and its energies to free an H atom 0.48 eV too high (18%). Some of the measured barriers count from H₂ dissolved in the oxide, which could move that first error by 0.1 eV (6%) either way. Those are all in Si, SiGe, SiC or SiO₂, and no other material's, passivant's or step's energy was checked. On SiO₂ on strained Si₀.₇₅Ge₀.₂₅(001): The disorder of so small a cell leaves a built-in field of about 0.5 V/nm in the film, in HSE06, which shifts its levels with depth. The alloy's order has two planes of pure Si and two of half Ge in turn, which a trend with depth will follow. The three planes beside interface 2 have no Ge."}, {"for": ["50%: a vacancy of O, with Si₀.₅Ge₀.₅"], "about": "Plane-wave PAW DFT, with waves that fade out about a cutoff of 510 eV and end at 561, the one k-point (¼, ¼, ¼) and 0.01 eV of Gaussian smearing. A learned potential proposed each route, and r²SCAN and HSE06 each relaxed its ends and its elastic band, unless a member's note says otherwise. The other hybrids are single points on HSE06's path, and the other functionals on r²SCAN's. Each member has its own lowest route, so the partner atoms can differ, as well as what the series changes. A route has a start and an end. Each is this route's own local minimum, with the reactants or the products side by side, and their lowest form can lie well under it. A site alone was relaxed once from the clean stack's structure, with no search for lower forms. Against 10 measured activation energies of H₂'s reaction with dangling bonds and of the H's loss, with zero-point terms, HSE06 was 0.35 eV off on average (16% of their size). That missed our marks, but beat predicting no change between like cases. The others' mean misses were: HISS 0.36 eV (17%), r²SCAN 0.39 eV (18%). At the Si and Ge of a channel, its barriers counted from H₂ in the gas were on average 0.33 eV too low (21%), and its energies to free an H atom 0.48 eV too high (18%). Some of the measured barriers count from H₂ dissolved in the oxide, which could move that first error by 0.1 eV (6%) either way. Those are all in Si, SiGe, SiC or SiO₂, and no other material's, passivant's or step's energy was checked. On SiO₂ on strained Si₀.₅Ge₀.₅(001): The disorder of so small a cell leaves a built-in field of about 0.5 V/nm in the film, in HSE06, which shifts its levels with depth."}], "members": [{"member": "25%: a vacancy of O, with Si₀.₇₅Ge₀.₂₅", "HSE06": -1.27, "HISS": -1.48, "r²SCAN": -1.3, "r²SCAN+rVV10": -1.27, "RPBE": -0.8}, {"member": "50%: a vacancy of O, with Si₀.₅Ge₀.₅", "HSE06": -1.25, "HISS": -1.48, "r²SCAN": -1.29, "r²SCAN+rVV10": -1.26, "RPBE": -0.76}], "agreement": {"margin": 0.05, "all methods": {"on_each_member's_sign": {"agree": 2, "disagree": 0}, "on_each_pair's_order": {"agree": 0, "disagree": 0, "too_close_to_tell": 1}}, "HISS against HSE06": {"on_each_member's_sign": {"agree": 2, "disagree": 0}, "on_each_pair's_order": {"agree": 0, "disagree": 0, "too_close_to_tell": 1}, "mean_difference": -0.22, "mean_absolute_difference_as_percent_of_the_mean_size": 17.5, "mean_absolute_difference_in_changes_between_members_as_percent_of_their_mean_size": null}, "r²SCAN against HSE06": {"on_each_member's_sign": {"agree": 2, "disagree": 0}, "on_each_pair's_order": {"agree": 0, "disagree": 0, "too_close_to_tell": 1}, "mean_difference": -0.035, "mean_absolute_difference_as_percent_of_the_mean_size": 2.8, "mean_absolute_difference_in_changes_between_members_as_percent_of_their_mean_size": null}, "r²SCAN+rVV10 against HSE06": {"on_each_member's_sign": {"agree": 2, "disagree": 0}, "on_each_pair's_order": {"agree": 0, "disagree": 0, "too_close_to_tell": 1}, "mean_difference": -0.005, "mean_absolute_difference_as_percent_of_the_mean_size": 0.4, "mean_absolute_difference_in_changes_between_members_as_percent_of_their_mean_size": null}, "RPBE against HSE06": {"on_each_member's_sign": {"agree": 2, "disagree": 0}, "on_each_pair's_order": {"agree": 0, "disagree": 0, "too_close_to_tell": 1}, "mean_difference": 0.48, "mean_absolute_difference_as_percent_of_the_mean_size": 38.1, "mean_absolute_difference_in_changes_between_members_as_percent_of_their_mean_size": null}}}]}